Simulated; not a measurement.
{"formula": "Rh3IrPt4", "space_group": "C2/m", "property": "plasma frequency and Fermi velocity", "method": {"name": "r²SCAN", "program": "The DFT code and BoltzTraP2 26.3.1", "known_error": "In our tests on 28 metals, its plasma frequencies missed the measured ones by 13% in the median and were mostly too high, most of all in the magnets Fe and FeSn, at 1.7 and 2.6 times the measured."}, "notes": ["BoltzTraP2 interpolated the bands from 10971 irreducible k-points. The sums over the Fermi surface are at 300 K, without spin–orbit coupling. The plasma frequency is Drude's, unscreened. All electrons are taken to have one mean free path λ, which isn't calculated. Correlations that make electrons heavier are left out."], "caution": "Some of these results are doubtful; see the notes after them.", "values": {"plasma_frequency_eV": 7.32, "rms_fermi_velocity_1e5_m_per_s": 4.38, "resistivity_times_mean_free_path_1e-16_ohm_m2": 4.43, "lowest_plasma_frequency_eV": 7.01, "highest_plasma_frequency_eV": 7.5, "resistivity_times_mean_free_path_along_best_axis_1e-16_ohm_m2": 4.11, "resistivity_times_mean_free_path_along_worst_axis_1e-16_ohm_m2": 4.83}, "structure": {"cell": {"a": 17.903, "b": 2.746, "c": 4.76, "beta": 95.09}, "sites": [["Rh", "2a", 0, 0, 0], ["Rh", "4i", 0.2507, 0, 0.75], ["Ir", "2d", 0, 0.5, 0.5], ["Pt", "4i", 0.1247, 0, 0.3753], ["Pt", "4i", 0.3745, 0, 0.1256]], "relaxed_in": "r²SCAN", "starting_structure": "a calculated one from the Alexandria database"}, "ground_state": {"method": "r²SCAN", "program": "dft", "energy_above_hull_meV_per_atom": 57, "magnetic_order": "none"}, "notes_on_the_results": {"notes": ["The plasma frequency is 7.50 eV along b, 7.45 along a and 7.01 normal to the ab plane, with a root mean square of 7.32. On their own k-mesh, these sums have 1.56 states per eV and atom at the Fermi level.", "The resistivity times λ is 4.11 × 10⁻¹⁶ Ω m² along b, 4.43 along a and 4.83 normal to the ab plane, with a harmonic mean of 4.43.", "These figures aren't quite converged: between the two densest k-meshes that were used, the lowest, the middle and the highest plasma frequency differ by 0.26, 0.37 and 0.22 eV, and their root mean square by 4%."]}, "run_times": {"this_property": ["r²SCAN single point with band energies, 24 runs (8 atoms, 392 k-points): from 8 s (bands at 963 k-points) to 49 s (bands at 914 k-points) on 16 vCPUs, summing to 9.9 min.", "BoltzTraP2, band interpolation and Boltzmann transport, 3 runs (8 atoms, 18 bands): from 7 s (180 irreducible k-points) to 17 s (1,241 irreducible k-points) on 4 vCPUs (Intel Xeon), summing to 34 s.", "BoltzTraP2, band interpolation and Boltzmann transport, 2 runs (8 atoms, 18 bands): 60 s (3,851 irreducible k-points) and 5.5 min (10,971 irreducible k-points) on 32 vCPUs (AMD EPYC).", "Together these used 6.2 vCPU-hours."]}}